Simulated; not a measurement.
{"formula": "C2H2KN9", "space_group": "P2_1/c", "property": "refractive index and optical absorption", "method": {"name": "r²SCAN+rVV10 by independent particles, moved to HSE06's gap, without excitons, local fields, phonons or spin–orbit coupling", "program": "dft", "known_error": "In our tests on 54 crystals with direct gaps over 1.2 eV, it missed the refractive index measured below the gap by 3% on average, while Abbe numbers were about a quarter too high, and absorption near the edge was often only half the measured."}, "notes": ["Local fields, which are strong in a molecule or a molecular ion, would lower the index most along its bonds, and can halve the birefringence.", "Coordinates of k are in the reciprocal axes of the conventional cell.", "The remaining notes are on the crystal's structure and ground state.", "The gap in r²SCAN+rVV10 is typically 20 to 30% too narrow, by our tests."], "structure": {"cell": {"a": 7.731, "b": 11.837, "c": 7.179, "beta": 101.21}, "sites": [["K", "4e", 0.1431, 0.238, 0.0725], ["C", "4e", 0.1813, 0.5604, 0.1977], ["C", "4e", 0.4889, 0.6022, 0.1745], ["N", "4e", 0.0158, 0.595, 0.1847], ["N", "4e", 0.0634, 0.0056, 0.253], ["N", "4e", 0.0495, 0.0762, 0.7942], ["N", "4e", 0.2086, 0.0443, 0.7644], ["N", "4e", 0.2845, 0.7303, 0.0669], ["N", "4e", 0.3134, 0.6249, 0.1465], ["N", "4e", 0.4329, 0.1919, 0.3872], ["N", "4e", 0.4342, 0.0083, 0.2505], ["N", "4e", 0.4363, 0.7332, 0.5492], ["H", "4e", 0.3007, -0.0005, 0.2416], ["H", "4e", 0.5057, 0.5511, 0.6979]], "relaxed_in": "r²SCAN+rVV10", "starting_structure": "a measured one from the Crystallography Open Database"}, "values": {"refractive_index_at_long_wavelengths": 1.73, "electronic_permittivity": 2.99, "refractive_index_at_589_nm": 1.76, "refractive_index_at_589_nm_by_polarisation": {"perpendicular to the ab plane": 1.54, "along b": 1.81, "along a": 1.91}, "birefringence_at_long_wavelengths": 0.336, "birefringence_at_589_nm": 0.37, "abbe_number": 31, "onset_of_direct_absorption_at_1_per_μm_eV": 4.9, "onset_above_band_gap_eV": 0.03, "onset_of_direct_absorption_at_10_per_μm_eV": 4.9, "direct_absorption_at_589_nm_per_μm": 0, "efficiency_of_an_ideal_solar_cell_0.5_μm_thick_by_direct_absorption_percent": 0.0}, "ground_state": {"method": "r²SCAN+rVV10", "program": "dft", "energy_above_hull_meV_per_atom": 220, "magnetic_order": "none"}, "notes_on_the_results": {"notes": ["Every transition is moved up by 1.01 eV, which makes the least direct gap 4.90 eV, as in HSE06. The band gap in HSE06 is 4.87 eV, and without phonons nothing is absorbed between the two.", "The transition across r²SCAN+rVV10's least direct gap, at a point near k = (0.1, 0.05, −0.51), is weak: its Kane energy 2|p|²/m is 0.39 eV, as a mean over polarisations. Several states lie at each end, and the Kane energy is summed over those at one end. The first transition at that point whose mean Kane energy is 1 eV or more lies 0.06 eV higher. But absorption is strong just above that gap, so the transition across the least direct gap doesn't describe the edge.", "The polarisations' onsets lie close together: their spread, from where one reaches 1 per μm to where all do, is 0.04 eV.", "Up to 12 eV, the mean ε₂, smoothed by 0.1 eV, has 7 peaks, of which the lowest in energy and the most prominent are 2.4 at 5.0 eV, 3.0 at 6.1 eV, 2.8 at 6.8 eV and 3.4 at 7.7 eV.", "The onsets share the error of HSE06's gap. In our tests on crystals other than halides to which it gave 4 to 6 eV, HSE06 missed 14 measured band gaps by 0.4 eV on average, nearly always too narrow, and 28 edges of absorption by as much, either way."]}, "run_times": {"this_property": ["HSE06 single point with band energies (56 atoms, 8 k-points, bands at 6 k-points): 45 s on 16 vCPUs (AMD EPYC).", "r²SCAN+rVV10 single point with independent-particle optics (56 atoms, 36 k-points, 18-point k-mesh for the optics, 275 bands, k·p interpolation between the k-points): 47 s on 16 vCPUs (AMD EPYC).", "r²SCAN+rVV10 single point with independent-particle optics (56 atoms, 36 k-points, 1 k-point for the optics, 89 empty bands): 32 s on 16 vCPUs (AMD EPYC).", "Together these used 33 vCPU-minutes."]}}